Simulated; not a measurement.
{"formula": "Zr5FeZn2", "space_group": "Pbam", "property": "magnetic ground state among collinear orders", "method": {"name": "r²SCAN", "program": "dft", "known_error": "On metals of V to Ni other than oxides and halides in our tests, it told rightly whether a magnet has a net moment or is an antiferromagnet in 82 of 96, made strong magnets' net moments 14% too large on average, and gave moments to 13 of 22 that have no magnetic order. Its competing phases and elements may have used any of our builds. Put on one zero, their energies agreed within 0.13 meV per atom in nine of ten, but about one magnetic run in fifty ended in another state."}, "notes": ["The moments are spins alone, and a site's is that within a sphere whose radius is about 0.4 of its atom's shortest bond.", "A label such as Zr1 counts that element's sites, in the structure's order.", "r²SCAN puts the magnetic metals Cr, Fe and Co too low in energy beside many of their compounds, so one that has been made can seem unstable, most of all where that element is among its competing phases.", "Plain r²SCAN's moments in the antiferromagnetic metals that we tested were about right where the measured ones are large, but 1 to 2 μB too high where those are about 2 μB or less. Plain r²SCAN also gives moments, small or large, to many metals that have no magnetic order."], "caution": "Some of these results are doubtful; see the notes after them.", "structure": {"cell": {"a": 6.862, "b": 10.806, "c": 4.217}, "sites": [["Zr", "2a", 0, 0, 0], ["Zr", "4g", 0.1464, 0.2895, 0], ["Zr", "4h", 0.1867, 0.5688, 0.5], ["Fe", "2c", 0, 0.5, 0], ["Zn", "4h", 0.0749, 0.8302, 0.5]], "relaxed_in": "r²SCAN", "starting_structure": "a calculated one from the Alexandria database"}, "values": {"magnetic_order": "antiferromagnetic", "kind_of_order_is_decided_in_this_method": true, "net_moment_μB_per_formula_unit": 0.0, "site_moments_μB": {"Zr1": [0.42, -0.42], "Zr2": [0.11, -0.11], "Fe": [0.62, -0.62]}, "list_of_orders": [{"order": "the ground state's order (spins opposed in all of the Fe–Zr1 pairs at 3.46 Å, all at 5.39 Å, none at 5.43 Å and none of the Fe–Fe pairs at 6.40 Å)", "energy_meV_per_magnetic_atom": -7.6}, {"order": "spins opposed in all of the Fe–Zr1 pairs at 3.46 Å, none at 5.39 Å, none at 5.43 Å and all of the Fe–Fe pairs at 6.40 Å (0.3 μB on Zr and 0.4 μB on Fe)", "energy_meV_per_magnetic_atom": -2.8}, {"order": "no moments", "energy_meV_per_magnetic_atom": 0}]}, "ground_state": {"method": "r²SCAN", "program": "dft", "energy_above_hull_meV_per_atom": 84}, "notes_on_the_results": {"notes": ["By their coarse meshes of k-points, the list's energies can be several meV off.", "Spins are opposed in all of the Fe–Zr1 pairs at 3.43 Å and in all of the Fe–Fe pairs at 4.22 Å. DFT often gives a metal weak moments that the real one lacks, so this one's may not be real.", "This is the lowest state found from 22 collinear starts. The list's distances and energies, per magnetic atom, are from rougher runs with fewer k-points, on the structure relaxed from parallel spins. With the two compared states relaxed and with the full k-points, this state lies 10.4 meV per magnetic atom below the state without moments. The atoms that count as magnetic here are 1/5 of the Zr and all of the Fe."]}}